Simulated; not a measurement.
{"formula": "AgPSe", "space_group": "Pnma", "property": "optical response and colour of a metal", "method": {"name": "r²SCAN", "program": "dft", "known_error": "In our tests on 21 metals, its reflectance near 633 nm missed the measured one by 4 percentage points in the median, but by 19 to 28 in copper, TiN and AuAl₂, and in an earlier test by 38 in VN."}, "notes": ["The spectrum is that of independent particles, without local fields or spin–orbit coupling. The free electrons' damping isn't calculated, but taken as 0.1 eV. The transitions between bands are smeared by 0.1 eV, and their lifetimes, which would smooth peaks and dips, are left out.", "A reflectance is a flat surface's at normal incidence, and the colour is that of its mirror reflection in daylight. They and ε are means over polarisations. The film is free-standing and has that mean ε, and the sunlight is AM1.5G. The sphere is far smaller than the wavelength, and a value for a range is a mean over photon energy.", "r²SCAN puts the filled d bands of Ag too high, so any transitions from them begin too low, in a true metal by some tenths of an eV.", "The remaining notes are on the crystal's structure and ground state.", "r²SCAN puts Cu's and Ag's filled d levels too high, so such a compound's gap is typically 0.6 to 1.1 eV too narrow, and can close."], "caution": "Some of these results are doubtful; see the notes after them.", "values": {"unscreened_plasma_energy_of_free_electrons_eV": null, "polarisation_of_plasmon_and_onset": "none, as they are those of the mean ε", "lowest_plasmon_eV": null, "interband_onset_eV": null, "reflectance_percent": {"450 nm": 36, "550 nm": 33, "633 nm": 32, "650 nm": 32}, "permittivity_at_633_nm": {"ε1": 12, "ε2": 5.0}, "interband_ε2": {"0.5 eV": 1.5, "0.75 eV": 1.3, "1 eV": 1.8, "1.25 eV": 1.6, "1.5 eV": 2.4, "2 eV": 5.2, "3 eV": 11, "5 eV": 8.1}, "colour_CIELAB": {"L*": 65, "a*": 0, "b*": -3, "C*": 3}, "sunlight_absorbed_by_an_opaque_piece_percent": 69, "daylight_through_a_10_nm_film_percent": 47, "width_of_hyperbolic_range_eV": 0.33, "absorption_of_a_small_sphere_in_water_um2_per_um3": {"400 to 700 nm": 7.2, "700 to 1350 nm": 1.9}, "mean_interband_ε2_from_800_to_2500_nm": 1.7}, "structure": {"cell": {"a": 12.416, "b": 3.653, "c": 6.034}, "sites": [["Ag", "4c", 0.1395, 0.25, 0.0974], ["P", "4c", 0.003, 0.25, 0.38], ["Se", "4c", 0.3391, 0.25, 0.274]], "relaxed_in": "r²SCAN", "starting_structure": "a calculated one from the Alexandria database"}, "ground_state": {"method": "r²SCAN", "program": "dft", "energy_above_hull_meV_per_atom": 62, "magnetic_order": "none"}, "notes_on_the_results": {"notes": ["In this method it is a semimetal, whose few free carriers depend on how the Fermi level is smeared. Their plasma energy comes out about 1.2 eV (0.5 along a, 1.9 along b and 0.5 along c), which is too rough to count as a value, and the plasmon gets none either.", "Up to 8 eV, the mean ε₂ of the transitions between bands has local peaks of 11 at 3.0 eV and 11 at 4.0 eV. It is already over 1 at 0.3 eV, the lowest energy that is looked at, so no onset is given.", "At 633 nm, by axis, ε is 16 + 8.0i along a, 8.4 + 3.2i along b and 12 + 3.6i along c. Depending on the polarisation, it reflects 39% along a, 26% along b and 32% along c, a contrast of 14 points by the unrounded values.", "Between 0.5 and 5 eV, a small sphere of it in water absorbs with its most prominent peak at 0.63 eV, where its cross-section for each volume is 7.4 μm² per μm³ and ε is −3.0 + 3.0i for the polarisation that absorbs most. By 5 eV that cross-section has risen further, to 43. The sphere's plasmon needs ε₁ near −3.5 and a small ε₂.", "From 0.3 eV, the lowest energy that is looked at, to 0.63 eV the crystal is hyperbolic: ε₁ is negative for one polarisation and positive for another, and in both larger in size than ε₂. The loss matters least at 0.44 eV, where ε is 11 + 0.89i along a, −16 + 8.1i along b and 9.7 + 1.7i along c. Its upper end is set by the negative ε₁, and just beyond it ε is −2.6 + 2.9i along b."]}, "run_times": {"this_property": ["r²SCAN single point with independent-particle optics (12 atoms, 216 k-points, 77 empty bands): 52 min on 4 vCPUs (AMD EPYC)."]}}